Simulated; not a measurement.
{"formula": "EuCdPb", "space_group": "P6_3mc", "property": "dilute substitutional solute", "of": {"solute": "Cu"}, "method": {"name": "r²SCAN supercell, relaxed in a fixed cell and corrected for its strain", "program": "dft", "known_error": "In pure non-magnetic metals, plain r²SCAN missed 22 measured heats of solution by 0.13 eV on average and up to 0.5, 32 changes of volume by 0.6 Å³ and up to 3.8, with transition metals' the worst, and 18 bindings with a vacancy by 0.07 eV and up to 0.2, and all three heats at saturation were 0.3 to 0.7 eV too high; no compound was checked; no magnet was checked in this functional."}, "notes": ["One atom of Cu took the place of one of Cd or Pb or Eu in a ferromagnetic supercell of 48 atoms that repeats every 10.0 Å, and the atoms were relaxed in the fixed cell. Each of three unlike sites was calculated.", "The values leave out spin–orbit coupling.", "The remaining notes are on the crystal's structure and ground state.", "r²SCAN puts Eu's filled 4f levels too high, which narrows the gap of a compound of divalent Eu or closes it, and its volume can be 5% too small.", "r²SCAN can choose the wrong magnetic order in a metal."], "caution": "The crystal's structure or ground state is in some doubt; see the notes after the results.", "structure": {"cell": {"a": 5.025, "c": 7.967}, "sites": [["Eu", "2a", 0, 0, 0], ["Cd", "2b", "1/3", "2/3", 0.2009], ["Pb", "2b", "1/3", "2/3", 0.7917]], "relaxed_in": "r²SCAN", "starting_structure": "a calculated one from the Materials Project"}, "values": {"replaces": "Cd", "heat_of_solution_from_its_element_eV": 0.2, "chemical_potential_of_the_replaced_atom_for_that_heat_from_its_element_eV": -0.29, "heat_of_solution_at_saturation_eV": 0.2, "change_of_volume_Å3_per_solute_atom": -14.2}, "ground_state": {"method": "r²SCAN", "program": "dft", "energy_above_hull_meV_per_atom": 0, "magnetic_order": "ferromagnetic", "kind_of_order_is_decided_in_this_method": false}, "notes_on_the_results": {"notes": ["Its heat of solution on Cd is 0.20 eV, counted from fcc Cu (space group Fm-3m). That is for the growth of the host that favours the solute most, with a chemical potential, counted from the element at 0 K, of −0.29 eV for Cd, in equilibrium with solid EuPb (structure by analogy). The heat would be 0.64 eV on Pb and 1.60 eV on Eu, in the growth that favours each. So those differences needn't be site preferences. The Cu prefers the site of Cd to that of Pb by 0.94 eV where the host is grown poorest in Cd, the site of Cd to that of Pb by 0.36 eV where it is poorest in Pb, and the site of Cd to that of Pb by 0.82 eV where it is poorest in Eu. None of the compounds of Cu that were calculated would form first in that growth, so the heat at saturation is the same. The higher the heat at saturation, the less dissolves.", "With the Cu on Cd, relaxing moves the nearest atoms: 4 Pb by 0.13 Å inwards on average; 3 Eu by 0.10 Å inwards. The Cu ends 0.09 Å off the site, and as nearest neighbours has 4 Pb at 2.87 to 3.09 Å and 3 Eu at 3.17 Å. By the cell's stress and the host's bulk modulus, each atom of Cu would shrink the crystal by 14.2 Å³, or 49% of a mean atom's volume. For the fixed cell's strain, 0.01 eV has been taken off its energy there. The Cu has next to no moment. It changes the crystal's net moment by −0.55 μB.", "On Pb the Cu would change the volume by −13.6 Å³, and has 4 Cd at 2.70 to 3.53 Å and 3 Eu at 3.24 Å. On Eu it would change the volume by −7.1 Å³, ends 1.24 Å off the site, and has 1 Eu at 2.84 Å, 3 Pb at 2.85 Å and 3 Cd at 3.08 Å.", "No site between the atoms was calculated. Each cell was relaxed again after the Cu had been pushed 0.3 Å off its place, so that no symmetry could hold it. That gained no more than 0.02 eV. A lower form may still have been missed. Zero-point motion and the entropy of vibrations are left out.", "The remaining notes are on the crystal's structure and ground state.", "Learned potentials relaxed some other structures of this formula and put them higher, and DFT didn't calculate them, so one may still be lower.", "The magnetic order is undecided, since the lowest states are too close to rank with confidence.", "Spin–orbit coupling takes the ground state's density of states at the Fermi level from 0.13 to 0.20 per eV per atom."]}, "run_times": {"this_property": ["Choice of a supercell: 3 s on 16 vCPUs (AMD EPYC).", "r²SCAN single point, 3 runs (6 atoms, 1,152 k-points, spin-polarised): 56 to 67 s each on 4 vCPUs (Intel Xeon), summing to 3.0 min.", "r²SCAN single point, 9 runs (48 atoms, spin-polarised): from 56 s (18 k-points) to 4.8 min (144 k-points) on 16 vCPUs, summing to 22 min.", "r²SCAN relaxation in a fixed cell, 9 runs (48 atoms, 18 k-points, spin-polarised): from 1.8 min to 4.5 min (both of those: 4 steps) on 16 vCPUs, summing to 29 min.", "Together these used 14 vCPU-hours.", "Its runs, timed or not, include those on the perfect crystal, but not any shared ones behind its elements' energies and its competing phases."]}}